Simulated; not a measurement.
{"title": "On Fe(110) with an adatom, one Fe atom takes 2 Cl and then 2 CO", "sort": "ligands on a metal's adatom", "process": "A model of a step in thermal atomic layer etching. Materials and reagents are varied systematically, so this pair needn't be a known or workable etch.", "surface": "Fe(110) with an adatom. The reacting atom is the added Fe. It starts with 4 Fe as neighbours.", "notation": "Each energy is that of its equation's right side less the left, so it's negative where energy is released. What isn't in square brackets is a gas.", "series": [{"series": "On metals with an adatom, a metal atom takes 2 Cl and then 2 CO", "what_changes": "the surface", "here": "Fe(110) with an adatom"}, {"series": "On Fe(110) with an adatom, one Fe atom takes 2 Cl and then 2 of a neutral base", "what_changes": "the ligand", "here": "CO"}, {"series": "On Fe(110) with an adatom, one Fe atom takes 2 Cl and then one CO after another", "what_changes": "their number", "here": 2}], "method": {"slab": "The slab was cut from the crystal at r²SCAN+rVV10's lattice, with 3 atomic layers, of which the lowest is held at the bulk's places. One further atom sits where the crystal would go on. For this record DFT relaxed all but the 25 held atoms of the slab's 76 (Fe₇₆), in a periodic cell of 14.27 by 12.36 Å at 55° (1.44 nm²) that is 25 Å high.", "dft": "Plane-wave PAW DFT in our DFT code, with a cutoff of 570 eV (around which the plane waves fade out), a 3×3 mesh of k-points centred on Γ, Gaussian smearing of 0.1 eV and a dipole correction. Each gas is one molecule in a box, at the same cutoff. Structures were converged on r²SCAN+rVV10's own forces, to 0.03 eV/Å unless a doubt says otherwise, by our optimiser, in which a learned potential only chooses the next point. Each energy is then a single point with a search for lower electronic states, magnetic ones included. That search keeps the metal's magnetic order.", "search": "Each changed surface was searched with the potential PET-MAD-S 1.6, learned from r²SCAN without spin, with D3(BJ) added, in 144 to 192 relaxations from random starts, short hot dynamics and ligands placed anew. The lowest forms were then annealed and ranked again by a second learned potential, for further starts. Only forms in which every ligand is whole and bonded to the reacting atom, and no other metal atom has moved by over 1.6 Å, were counted. Each ligand also had to be no more than 0.3 Å further from the adatom than from the terrace. Molecules' shapes and spins were searched with the learned potential OrbMol-v2. DFT relaxed the lowest one or few of each, and its own lowest is given. A lower form may exist.", "crystal": "The bulk crystal is Fe in the space group Im-3m, relaxed in r²SCAN+rVV10, with a 23×23×23 mesh of k-points."}, "known_errors": ["This sort of step hasn't been checked against measurements on surfaces.", "A search with twice the effort and another seed led DFT to a form of one of the changed surfaces over 0.1 eV lower in 11 of 46 repeated cases (by up to 1.33 eV). Those repeats were made without any deeper search. On halides, slabs with 1.5 to 2.1 times the atoms changed 12 cases' energies by 0.076 eV on average (2.1% of their mean size), and by at most 0.22. VASP, on the same structures and where it found the same total moments, changed 26 cases' energies by 0.035 eV on average (1.3% of their mean size), and by at most 0.18. A finer k-mesh changed 24 cases' energies by 0.007 eV on average (0.2% of their mean size), and by at most 0.08.", "Molecules and crystals passed our check of the changes between like cases, against measured or tabulated enthalpies, which include the vibrations that these energies lack. r²SCAN+rVV10's mean errors, with their shares of the enthalpies' mean size, were 0.17 eV (5%) for 19 sublimations of halides, 0.10 eV (9%) for 13 gaseous dimers and adducts, 0.31 eV (33%) for 9 gas reactions that each exchange two to four F for Cl (half of it from InF₃ alone) and 0.33 eV (35%) for 4 reactions that form gaseous acetylacetonates. In the first two groups its values mostly lie above the enthalpies. On r²SCAN+rVV10's structures the four shares were 4, 8, 50 and 52% in HSE06-D3(BJ); 11, 10, 39 and 46% in rev-vdW-DF2; 43, 42, 41 and 53% in RPBE; 4, 5, 35 and 24% in ωB97M-V.", "No carbonyl was checked against measurements, and these methods may all bind CO far too strongly. The hybrids bind two CO to gaseous CoCl₂, NiCl₂ and CuCl 24 to 59% more weakly than r²SCAN+rVV10 does.", "Energies are electronic ones, extrapolated to no smearing, with no zero-point, thermal or entropy terms and no spin–orbit coupling. They hold for this slab and coverage, and the slab's size wasn't varied for this case.", "These are differences between minima. No barrier was calculated, nor any decomposition of the ligands, and each gas is the one written molecule, though some would condense or form larger ones."], "doubts": ["Some of these results are doubtful; see the notes after them."], "values": [{"quantity": "energy of the whole removal from this site", "definition": "[the starting surface] + 2 HCl + 2 CO → [the surface without its Fe atom] + FeCl₂(CO)₂ + H₂", "eV": {"r²SCAN+rVV10": -1.83, "rev-vdW-DF2": -1.68, "RPBE": -1.58}, "agreement": "The 2 methods with dispersion agree on the sign, and span 0.15 eV, or 8% of r²SCAN+rVV10's value. RPBE, without dispersion, has the same sign as r²SCAN+rVV10."}, {"quantity": "energy of the whole removal from the bulk crystal", "definition": "[one Fe atom's share of the bulk crystal] + 2 HCl + 2 CO → FeCl₂(CO)₂ + H₂", "eV": {"r²SCAN+rVV10": -1.25, "rev-vdW-DF2": -0.84, "RPBE": -0.9}, "agreement": "The 2 methods with dispersion agree on the sign, and span 0.41 eV, or 33% of r²SCAN+rVV10's value. RPBE, without dispersion, has the same sign as r²SCAN+rVV10."}], "notes": ["DFT gave no minimum for the Fe atom with 2 Cl and 2 CO on it. As it relaxed the proposed forms, a ligand was no longer bonded to the reacting atom. So the values that need it aren't given.", "In the search for the surface with 2 Cl and 1 CO on its Fe atom, the learned potential met a form 0.95 eV below its own lowest, in which a ligand was no longer bonded to the reacting atom, and which DFT didn't calculate. That form was passed over, so the state may be metastable.", "With 2 Cl and 1 CO, a CO is bound side-on, by its O too."], "states": {"about": "All of these are r²SCAN+rVV10's, unless a key names another method. An atom's number is its place in the cell, and a bonded neighbour is any atom within about 1.3 times the sum of the covalent radii. Atoms' moments are Hirshfeld's. Where a molecule has no bound empty level, its LUMO is a state of its box. A d band's centre is taken from 10 eV below the Fermi level to 5 eV above. The dipole is the whole cell's, and is positive where its positive end is on top. Numbers differ from state to state. Positions are those of the reacting atom, its ligands and their bonded neighbours, or of the atoms around a vacancy, with the vacuum along +z.", "each": [{"state": "the starting surface", "formula": "Fe₇₆", "bonded_neighbours_Å": {"Fe76": "Fe63 2.33, Fe64 2.33, Fe59 2.61, Fe68 2.61"}, "bonds_that_tie_it_to_the_surface_Å": {"Fe76": [2.33, 2.33, 2.61, 2.61]}, "bader_charges_e": {"Fe76": 0.1}, "moments_muB": {"cell": 213.09, "Fe76": 3.38}, "work_function_eV": 4.7, "d_band_centres_from_the_fermi_level_eV": {"Fe76": -1.51}, "cell's_moment_by_method_muB": {"r²SCAN+rVV10": 213.1, "rev-vdW-DF2": 197.6, "RPBE": 199.4}, "dipole_e_Å": 0.22, "positions_Å": "Fe59 9.99 2.06 10.01; Fe63 8.53 4.04 9.91; Fe64 11.45 4.04 9.91; Fe68 9.99 6.02 10.01; Fe76 9.99 4.03 11.72"}, {"state": "the surface with 2 Cl and 1 CO on its Fe atom", "formula": "Fe₇₆COCl₂", "other_starts_relaxed_by_dft_lie_higher_by_eV": [0.32], "bonded_neighbours_Å": {"Fe76": "O79 2.02, Fe64 2.30, Fe59 2.57, Fe63 2.75, Cl77 2.31, Cl80 2.49, C78 2.41"}, "bonds_that_tie_it_to_the_surface_Å": {"Fe76": [2.3, 2.57, 2.75]}, "ligands'_bonds_to_metal_atoms_Å": ["Cl: Cl77–Fe63 2.54, Cl77–Fe68 2.49, Cl77–Fe76 2.31", "CO: C78–Fe60 2.29, C78–Fe64 1.94, C78–Fe65 1.91, C78–Fe69 2.32, C78–Fe76 2.41, O79–Fe76 2.02", "Cl: Cl80–Fe55 2.46, Cl80–Fe59 2.39, Cl80–Fe76 2.49"], "rise_from_its_starting_place_Å": 0.17, "bader_charges_e": {"Fe76": 0.87, "Cl77": -0.65, "C78": 0.17, "Cl80": -0.64, "sum over the ligands": -2.29}, "moments_muB": {"cell": 211.74, "Fe76": 3.21, "Cl77": 0.16, "C78": -0.18, "Cl80": 0.16}, "work_function_eV": 4.85, "d_band_centres_from_the_fermi_level_eV": {"Fe76": -1.75}, "dipole_e_Å": 0.1}, {"state": "CO", "formula": "CO", "bader_charges_e": {"C1": 1.21}}, {"state": "the surface without its Fe atom", "formula": "Fe₇₅", "other_starts_relaxed_by_dft_lie_higher_by_eV": [0.0, 0.0, 0.0], "moments_muB": {"cell": 209.74}, "work_function_eV": 4.97, "dipole_e_Å": 0.0}, {"state": "FeCl₂(CO)₂", "formula": "FeC₂O₂Cl₂", "other_starts_relaxed_by_dft_lie_higher_by_eV": [0.0], "bonded_neighbours_Å": {"Fe1": "C6 1.99, C4 1.99, Cl2 2.15, Cl3 2.15"}, "bader_charges_e": {"Fe1": 1.29, "Cl2": -0.56, "Cl3": -0.56, "C4": 1.06, "C6": 1.06}, "moments_muB": {"molecule": 4.0, "Fe1": 3.34, "Cl2": 0.31, "Cl3": 0.31}, "homo_lumo_gap_eV": {"r²SCAN+rVV10": 1.74}, "positions_Å": "Fe1 8.86 8.55 8.18; Cl2 9.29 9.82 9.86; Cl3 8.80 9.13 6.12; C4 7.11 7.68 8.57; O5 6.07 7.28 8.77; C6 10.12 7.01 8.31; O7 10.92 6.21 8.35"}, {"state": "HCl", "formula": "HCl", "bonded_neighbours_Å": {"H1": "Cl2 1.28"}, "bader_charges_e": {"H1": 0.29, "Cl2": -0.29}}, {"state": "H₂", "formula": "H₂", "bonded_neighbours_Å": {"H1": "H2 0.74"}, "bader_charges_e": {"H1": 0.0, "H2": 0.0}}]}, "notes_on_the_results": {"doubts": ["In the surface with 2 Cl and 1 CO on its Fe atom a ligand lies over 0.3 Å nearer to a terrace atom than to the adatom. No form that DFT relaxed kept to that limit, so it was waived."]}, "run_times": ["r²SCAN+rVV10 relaxation in our DFT code, with the learned potential PET-OMat choosing the steps, 5 runs (75 to 76 atoms): 467 to 2,136 s each on 32 vCPUs (AMD EPYC, Intel Xeon).", "r²SCAN+rVV10 single point in our DFT code, with a search for lower electronic states, 12 runs (75 to 82 atoms): 394 to 950 s each on 32 vCPUs (AMD EPYC, Intel Xeon, Intel Xeon 6975P-C).", "rev-vdW-DF2 single point in our DFT code, with a search for lower electronic states, 3 runs (75 to 80 atoms): 244 to 463 s each on 32 vCPUs (AMD EPYC, Intel Xeon).", "RPBE single point in our DFT code, with a search for lower electronic states, 3 runs (75 to 80 atoms): 270 to 379 s each on 32 vCPUs (AMD EPYC, Intel Xeon).", "search for low forms with the learned potential PET-MAD and D3(BJ), 5 runs (75 to 82 atoms): 949 to 2,132 s each on 16 vCPUs (AMD EPYC, Intel Xeon).", "r²SCAN+rVV10 relaxation in our DFT code, with the learned potential PET-MAD choosing the steps, 7 runs (80 to 82 atoms): 2,179 to 8,706 s each on 32 vCPUs (AMD EPYC, Intel Xeon, Intel Xeon 6975P-C).", "anneals by molecular dynamics, and relaxations with a learned potential, and not DFT, 3 runs (75 to 82 atoms): 36 to 133 s each on one shared H100.", "search for a molecule's low forms with the learned potential OrbMol-v2, 4 runs (2 to 7 atoms): 7 to 44 s each on 8 vCPUs (AMD EPYC).", "r²SCAN+rVV10 relaxation of a molecule in our DFT code, with the learned potential OrbMol-v2 choosing the steps, 5 runs (2 to 7 atoms): 10 to 353 s each on 16 vCPUs (AMD EPYC).", "r²SCAN+rVV10 single point of a molecule in our DFT code, with a search for lower electronic states, 3 runs (2 atoms): 36 to 37 s each on 8 vCPUs (AMD EPYC).", "rev-vdW-DF2 single point of a molecule in our DFT code, with a search for lower electronic states, 3 runs (2 atoms): 16 to 21 s each on 8 vCPUs (AMD EPYC).", "RPBE single point of a molecule in our DFT code, with a search for lower electronic states, 3 runs (2 atoms): 8 to 11 s each on 8 vCPUs (AMD EPYC).", "r²SCAN+rVV10 single point of a molecule in our DFT code, with a search for lower electronic states, 2 runs (7 atoms): 115 to 249 s each on 16 vCPUs (Intel Xeon).", "rev-vdW-DF2 single point of a molecule in our DFT code, with a search for lower electronic states (7 atoms): 68 s on 16 vCPUs (Intel Xeon).", "RPBE single point of a molecule in our DFT code, with a search for lower electronic states (7 atoms): 43 s on 16 vCPUs (AMD EPYC).", "r²SCAN+rVV10 single point of the bulk crystal in our DFT code, with a search for lower electronic states (1 atoms): 4 s on 16 vCPUs (AMD EPYC).", "rev-vdW-DF2 single point of the bulk crystal in our DFT code, with a search for lower electronic states (1 atoms): 6 s on 16 vCPUs (AMD EPYC).", "RPBE single point of the bulk crystal in our DFT code, with a search for lower electronic states (1 atoms): 4 s on 16 vCPUs (AMD EPYC)."]}